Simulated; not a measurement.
{"formula": "AlTi7N8", "space_group": "Fm-3m", "property": "vacancy", "of": {"defect": "Ti vacancy", "site": ["Ti", "4b", 0.5, 0.5, 0.5], "charge": 0}, "method": {"name": "r²SCAN supercell, relaxed in a fixed cell", "program": "dft", "known_error": "In 25 pure metals the vacancy's energy was 0.3 eV from the measured one on average and up to 1.1 eV off; no alloy or metallic compound was checked, and of magnetic compounds only two oxides, whose O vacancies were 0.3 and 0.9 eV too high."}, "notes": ["It is in a supercell of 96 atoms that repeats every 10.3 Å.", "In the compound the chemical potential of Ti is at most its element's, and wherever it is lower, the vacancy costs less by as much.", "An element's sites are numbered in the order in which the structure lists them."], "values": {"formation_energy_with_its_atom_put_in_its_element_eV": 2.34, "the_same_with_no_atom_moved_eV": 3.14, "element_as": "ω-Ti (space group P6/mmm, lower in r²SCAN than its usual form)", "change_of_net_moment_muB": 0.0}, "structure": {"cell": {"a": 8.427}, "sites": [["Al", "4a", 0, 0, 0], ["Ti", "4b", 0.5, 0.5, 0.5], ["Ti", "24d", 0, 0.25, 0.25], ["N", "8c", 0.25, 0.25, 0.25], ["N", "24e", 0.2422, 0, 0]], "relaxed_in": "r²SCAN", "starting_structure": "an ordered model of a disordered alloy, made by putting other elements into a structure from the Materials Project or the Crystallography Open Database and relaxing it with the learned potential PET-OMat"}, "ground_state": {"method": "r²SCAN", "program": "dft", "energy_above_hull_meV_per_atom": 72, "magnetic_order": "none"}, "notes_on_the_results": {"notes": ["Of the sites that DFT relaxed, the cheapest is Ti1.", "Relaxing moves the nearest atoms: 6 N by 0.07 Å outwards on average.", "A learned potential (PET-OMat) gave DFT its first guesses, and found no other low minimum by pushing the atoms around this vacancy. Also relaxed: Ti2, 0.66 eV higher (its largest move is Al's 0.11 Å). That comparison is only on the relaxation's coarser k-points."]}, "run_times": {"this_property": ["The learned potential PET-OMat, relaxations of a supercell with a vacancy (95 atoms, 2 defect positions): 47 s on 16 vCPUs (AMD EPYC).", "r²SCAN relaxation in a fixed cell, 3 runs (3×3×3 k-mesh, 5 steps): from 50 s (96 atoms) to 53 s (95 atoms) on 16 vCPUs (AMD EPYC), summing to 2.6 min.", "r²SCAN single point, 7 runs (95 atoms): from 30 s (3×3×3 k-mesh) to 2.4 min (192 k-points) on 16 vCPUs (AMD EPYC), summing to 8.1 min.", "r²SCAN single point, 2 runs (16 atoms): 10 s (162 k-points) and 58 s (1,152 k-points) on 4 vCPUs (AMD EPYC).", "Together these used 3.1 vCPU-hours.", "Its runs, timed or not, include those on the perfect crystal, but not any shared ones behind its element's energy."]}}